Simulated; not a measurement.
{"formula": "AuAsF6", "space_group": "Ia-3", "property": "Mössbauer parameters", "of": {"nucleus": "197Au"}, "method": {"name": "r²SCAN", "program": "dft", "known_error": "Those of linear gold(I) were 11 to 38% too small, and those of square-planar gold(III) up to 1.9 mm/s off, most of all where the measured one is near zero."}, "notes": ["Spin–orbit coupling is left out, which can move the gradients at and beside Au. In our tests it moved some heavy elements' by next to nothing, and Bi's in Bi₂Se₃ by over half.", "The line was fitted to shifts from −1.47 to +2.45 mm/s, so one outside that range may be further off.", "The remaining notes are on the crystal's structure and ground state.", "With spin–orbit coupling a gap in r²SCAN is usually too narrow, so it needn't be nearer the real one than the gap without."], "caution": "The crystal's structure or ground state is in some doubt; see the notes after the results.", "structure": {"cell": {"a": 9.504}, "sites": [["Au", "8a", 0, 0, 0], ["As", "8b", 0.25, 0.25, 0.25], ["F", "48e", 0.1116, 0.1443, 0.3084]], "relaxed_in": "r²SCAN", "starting_structure": "a calculated one from the Open Quantum Materials Database"}, "values": {"sites": {"Au": {"isomer_shift_mm_per_s": null, "quadrupole_splitting_mm_per_s": 1.01, "Vzz_1e21_V_per_m2": 9.49, "asymmetry": 0, "Vzz_axis": "along ⟨111⟩"}}}, "ground_state": {"method": "r²SCAN", "program": "dft", "energy_above_hull_meV_per_atom": 63, "magnetic_order": "none"}, "notes_on_the_results": {"notes": ["The parameters are for atoms at rest. Velocities are for the γ ray of 77.3 keV. The splitting has the sign of eQVzz, for the ground level's tabulated quadrupole moment Q of +547 mb (Stone, IAEA, INDC(NDS)-0833, 2021).", "At Au the isomer shift comes out as −11.93 mm/s.", "By Löwdin's projections in the DFT code, Au's d orbitals hold 9.93 electrons, and dxy + dx²−y² − (dxz + dyz)/2 − dz² is 0.00, with z along the axis of Vzz. These counts move charge from anions to cations, so they compare only between sites with like neighbours, and to about 0.03 electron. A positive imbalance makes Vzz more positive, but uneven p orbitals, which aren't counted, often outweigh it.", "The isomer shift is against a source in Pt, from the density at the nucleus by a straight line that is fitted to the measured shifts of 12 sites. It misses those by nearly a fifth of their range, so the shift isn't given as a value.", "The remaining notes are on the crystal's structure and ground state.", "The ground state's band edges weren't searched for again with spin–orbit coupling, so its gap with that may be too wide.", "In our tests on compounds of Rh, Ir, Pd, Pt or Au with oxygen or a halogen, so narrow a gap in r²SCAN was typically 45 to 65% narrower than HSE06's, which may itself be too wide."]}, "run_times": {"this_property": ["r²SCAN single point with electric field gradients (32 atoms, 5×5×5 k-mesh): 37 s on 4 vCPUs (Intel Xeon).", "r²SCAN single point (32 atoms, 5×5×5 k-mesh): 50 s on 4 vCPUs (Intel Xeon).", "Together these used 5.8 vCPU-minutes."]}}